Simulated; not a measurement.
{"material": "amorphous SiO₂/largely crystalline HfO₂ with an oxide layer of 50% Ta and 50% Y", "family": "dipole layers between amorphous silica and largely crystalline hafnia", "design": {"dopant": "Y", "codopant": "Ta", "share": 50}, "added_cations_1e14_per_cm2": {"Ta": 3.63, "Y": 3.63}, "method": "Learned potentials made this structure. NEP89 quenched the two films, and PET-MAD relaxed them, and then, with every mass set to 25 u, melted the middle of the stack at 5000 K, held it at 3200 K for 4.5 ps, cooled it to 1400 K in 9 ps and then to 100 K, and relaxed it. r²SCAN at 500 eV (PAW, Γ point, dipole correction) then relaxed it for up to 12 steps, towards 0.12 eV/Å. Atoms tagged 0 stayed where the potentials put them, and those tagged 2 moved as one body. The undoped stacks' and crystalline oxides' values were calculated beforehand in the DFT code, with the same PAW files. A threshold shift is the vacuum step of a blank, which is the same stack with a layer of HfO₂, less this stack's.", "check_against_measurements": "This method missed its check: for six elements, differences between mean shifts were 0.32 V off, where 0.25 was allowed and predicting no change gives 0.44. That supports a large change's direction, and not its size. The other quantities are unchecked. Measured with Y alone, in other stacks: −0.14 V for 0.1 nm of its oxide, and −0.22 V for 0.7 nm (Zheng et al., IEEE Transactions on Electron Devices, 2022).", "limits": "There is no silicon channel, gate metal or fixed charge, and the layer was put at the interface by hand. The potentials have no explicit long-range electrostatics. PET-MAD's energies favour large dipoles more than r²SCAN's do, so it probably exaggerates differences between layers. The slab's free faces can set its gap. The melt's height is fixed by an assumed volume for each oxide, which the added thickness mostly repeats.", "note": "This is one small glass. Its step scatters from glass to glass by 0.6 to 1.2 V, depending on the layer, so only the mean of many is a prediction. A state's shares are as the DFT code divides it among the atoms, and another division would give other shares.", "zero_of_the_shifts": "The blank only adds HfO₂ to HfO₂, which should shift nothing, yet its vacuum step lies 0.26 ± 0.05 V from that of the stack with no layer, for an unknown cause. So the zero of these shifts is unsure by about that much, and those from the blank were mostly more negative than the measured ones. This layer's mean shift is negative from the blank and positive from the stack with no layer, so the calculation doesn't show which way it moves a threshold.", "threshold_shift_of_all_cells_V": {"mean": -0.255, "standard_error": 0.076, "cells": 125, "mean_from_the_stack_with_no_layer": 0.014}, "r2SCAN": {"vacuum_step_hafnia_less_silica_eV": -1.524, "slab_gap_eV": 4.109, "highest_filled_state_shares": {"O": 0.96, "Si": 0.01, "Hf": 0.0, "Y": 0.01, "Ta": 0.02}, "lowest_empty_state_shares": {"O": 0.35, "Si": 0.0, "Hf": 0.08, "Y": 0.02, "Ta": 0.55}, "threshold_shift_V": 0.155, "largest_force_left_eV_per_angstrom": 1.414, "dopants": {"Ta": {"effective_coordination_number": 5.34, "oxygen_bond_angstrom": 1.963, "share_of_its_oxygens_on_Si": 0.15, "share_of_its_oxygens_on_Hf": 0.65}, "Y": {"effective_coordination_number": 5.68, "oxygen_bond_angstrom": 2.258, "share_of_its_oxygens_on_Si": 0.48, "share_of_its_oxygens_on_Hf": 0.48}}, "Si_O_Si_bridges": 43, "oxygens_on_one_Si": 10, "O_O_bonds": 0}, "structure_from_the_learned_potentials": {"cell_angstrom": [10.5, 10.5, 29.0], "elements": "O O Si O O O O Si Si O O Si O O O Si O O Si Si Si O O Si O O O Si O O Si Si O O O O O Si Si O O O Si Si O O Si O O Si O O O O O O O O O Si O Si Si O O O O Si Si O O Si Hf O O O Hf Hf O O O Hf O Hf O Hf Hf O O Hf Hf O O O O Hf O O O O Hf Hf O Hf Hf O O O O O O O O O Hf Hf Hf Hf O O O O O Hf O O Hf O O O O Hf O O O Hf Hf O O O Hf O O O Y O O O O Ta O O O O Ta Y Ta O O O O Ta O O Y Y O O", "tags": "100010111010110001101101111100110011101101010001000101011110010100001000112212121111212222222122211212122112112211121222122111111112122211221221111111111111111111111111", "positions_angstrom": [[7.565, 2.207, 9.909], [0.514, 7.755, 7.829], [7.578, 5.099, 5.867], [5.448, 2.96, 7.222], [9.927, 1.158, 11.001], [6.96, 9.418, 5.65], [10.411, 9.244, 10.756], [7.582, 3.096, 11.306], [2.548, 0.579, 9.198], [1.35, 4.02, 5.283], [1.3, 10.034, 12.862], [0.034, 3.964, 6.267], [1.299, 1.597, 9.118], [4.233, 0.956, 14.415], [3.249, 5.728, 5.513], [6.077, 6.374, 8.121], [7.47, 6.648, 5.294], [10.062, 5.95, 9.724], [10.251, 1.777, 9.501], [3.808, 7.034, 6.277], [4.808, 2.475, 10.963], [6.008, 3.23, 11.778], [5.039, 7.69, 5.449], [8.593, 10.374, 14.368], [0.194, 4.122, 11.806], [7.794, 10.13, 10.318], [5.443, 1.024, 10.454], [5.242, 6.521, 11.03], [6.71, 7.757, 7.554], [0.316, 5.029, 7.459], [6.843, 0.759, 9.596], [1.443, 9.379, 11.421], [4.504, 6.445, 7.651], [2.979, 3.756, 7.354], [9.882, 0.87, 14.592], [2.479, 10.45, 10.689], [8.238, 4.519, 10.964], [4.164, 3.02, 8.178], [9.818, 4.556, 10.539], [8.745, 9.912, 12.768], [4.05, 3.232, 5.03], [2.075, 6.3, 9.2], [5.555, 2.891, 5.615], [9.145, 10.142, 11.232], [9.461, 0.794, 8.461], [3.743, 1.508, 8.587], [9.966, 0.881, 6.932], [4.362, 7.785, 10.35], [0.534, 10.145, 6.619], [2.902, 4.169, 5.763], [2.411, 9.718, 8.359], [6.162, 6.112, 9.722], [6.595, 4.036, 5.103], [3.711, 2.287, 12.151], [0.008, 2.388, 6.655], [1.816, 2.051, 14.075], [6.086, 6.521, 12.431], [3.791, 5.7, 11.236], [1.964, 7.85, 11.345], [0.559, 6.25, 8.47], [9.084, 4.483, 5.702], [3.369, 2.213, 13.789], [1.488, 8.949, 7.273], [4.484, 3.493, 9.712], [8.576, 0.774, 6.122], [6.12, 1.372, 5.44], [6.996, 5.216, 7.403], [7.029, 0.372, 6.376], [2.936, 6.902, 10.465], [2.605, 8.134, 6.387], [6.599, 0.377, 8.001], [6.583, 7.89, 5.93], [1.813, 2.196, 18.541], [2.962, 9.176, 20.294], [6.507, 5.658, 23.961], [1.588, 0.41, 22.155], [4.375, 4.016, 19.918], [2.699, 9.157, 22.437], [0.194, 9.056, 19.76], [9.364, 3.909, 21.957], [5.528, 2.207, 20.173], [1.639, 5.594, 18.027], [0.624, 3.792, 18.193], [9.67, 3.967, 19.732], [4.064, 2.16, 23.926], [1.675, 9.302, 18.413], [0.112, 0.407, 23.543], [4.118, 0.411, 21.961], [9.313, 2.16, 23.917], [2.702, 2.16, 22.446], [7.949, 5.658, 22.434], [9.312, 5.663, 23.913], [6.508, 9.153, 23.962], [2.974, 2.144, 20.218], [1.256, 2.158, 23.97], [5.363, 0.405, 23.546], [4.115, 3.907, 21.962], [0.62, 0.596, 18.21], [3.18, 0.262, 18.268], [6.834, 3.906, 22.155], [4.182, 7.336, 19.835], [5.362, 7.405, 23.54], [5.267, 7.192, 17.992], [5.362, 3.906, 23.547], [7.95, 2.157, 22.439], [8.277, 5.672, 20.257], [2.942, 5.661, 20.283], [1.585, 3.908, 22.156], [5.488, 5.701, 20.018], [5.492, 9.096, 19.808], [9.362, 7.407, 21.95], [6.835, 0.407, 22.152], [0.213, 5.951, 19.491], [5.028, 7.255, 14.865], [4.499, 0.564, 16.457], [0.11, 3.908, 23.545], [6.868, 9.278, 18.334], [2.699, 5.66, 22.44], [1.254, 5.661, 23.964], [9.366, 0.412, 21.955], [8.184, 9.201, 20.284], [4.113, 7.406, 21.956], [6.507, 2.154, 23.966], [4.4, 0.392, 19.904], [0.511, 7.85, 14.417], [0.227, 2.199, 20.059], [9.62, 0.452, 19.779], [5.671, 0.634, 18.248], [5.701, 2.303, 16.252], [5.877, 5.135, 16.055], [3.133, 4.074, 18.253], [0.11, 7.408, 23.537], [8.156, 0.437, 18.326], [1.581, 7.408, 22.145], [4.065, 9.156, 23.912], [7.949, 9.157, 22.432], [6.957, 2.204, 18.695], [3.156, 2.211, 16.737], [6.833, 7.407, 22.144], [1.256, 9.155, 23.962], [9.345, 7.451, 19.854], [9.314, 9.159, 23.907], [4.063, 5.661, 23.917], [8.255, 3.79, 18.305], [1.179, 10.008, 14.922], [3.339, 5.764, 16.461], [8.13, 7.602, 18.171], [9.965, 3.342, 9.427], [5.563, 3.792, 18.207], [6.572, 6.024, 14.328], [4.106, 3.519, 14.526], [0.261, 6.083, 16.683], [8.162, 6.653, 15.059], [3.059, 9.227, 16.116], [9.89, 7.526, 15.756], [6.911, 5.629, 18.256], [4.366, 3.886, 16.508], [7.18, 0.521, 14.655], [5.557, 9.234, 16.688], [0.442, 8.739, 16.916], [8.221, 2.351, 12.586], [4.18, 7.642, 16.432], [2.709, 7.483, 18.272], [8.831, 9.156, 15.399], [6.35, 2.341, 14.07], [10.476, 2.274, 12.929], [7.104, 4.357, 13.945], [8.225, 2.136, 20.295]]}, "structure_after_r2SCAN": {"cell_angstrom": [10.5, 10.5, 29.0], "elements": "O O Si O O O O Si Si O O Si O O O Si O O Si Si Si O O Si O O O Si O O Si Si O O O O O Si Si O O O Si Si O O Si O O Si O O O O O O O O O Si O Si Si O O O O Si Si O O Si Hf O O O Hf Hf O O O Hf O Hf O Hf Hf O O Hf Hf O O O O Hf O O O O Hf Hf O Hf Hf O O O O O O O O O Hf Hf Hf Hf O O O O O Hf O O Hf O O O O Hf O O O Hf Hf O O O Hf O O O Y O O O O Ta O O O O Ta Y Ta O O O O Ta O O Y Y O O", "tags": "100010111010110001101101111100110011101101010001000101011110010100001000112212121111212222222122211212122112112211121222122111111112122211221221111111111111111111111111", "positions_angstrom": [[7.534, 2.256, 9.815], [0.514, 7.755, 7.829], [7.578, 5.099, 5.867], [5.448, 2.96, 7.222], [9.863, 1.245, 10.994], [6.96, 9.418, 5.65], [10.297, 9.313, 10.947], [7.56, 3.19, 11.166], [2.543, 0.581, 9.196], [1.35, 4.02, 5.283], [1.222, 10.479, 12.773], [0.034, 3.964, 6.267], [1.29, 1.6, 9.127], [4.462, 1.451, 14.089], [3.249, 5.728, 5.513], [6.077, 6.374, 8.121], [7.47, 6.648, 5.294], [10.008, 6.005, 9.664], [10.238, 1.795, 9.485], [3.808, 7.034, 6.277], [4.78, 2.578, 10.875], [5.993, 3.33, 11.676], [5.039, 7.69, 5.449], [8.446, 10.776, 14.499], [0.139, 4.239, 11.742], [7.736, 10.223, 10.408], [5.414, 1.112, 10.434], [5.199, 6.769, 10.911], [6.71, 7.757, 7.554], [0.316, 5.029, 7.459], [6.807, 0.8, 9.585], [1.366, 9.535, 11.49], [4.504, 6.445, 7.651], [2.979, 3.756, 7.354], [9.796, 1.182, 14.636], [2.467, 10.46, 10.676], [8.181, 4.601, 10.771], [4.164, 3.02, 8.178], [9.774, 4.616, 10.458], [8.581, 10.18, 12.925], [4.05, 3.232, 5.03], [2.025, 6.355, 9.286], [5.555, 2.891, 5.615], [9.054, 10.277, 11.37], [9.461, 0.794, 8.461], [3.743, 1.508, 8.587], [9.966, 0.881, 6.932], [4.254, 7.943, 10.189], [0.534, 10.145, 6.619], [2.902, 4.169, 5.763], [2.411, 9.718, 8.359], [6.119, 6.171, 9.707], [6.595, 4.036, 5.103], [3.551, 2.549, 11.915], [0.008, 2.388, 6.655], [1.896, 2.326, 13.992], [6.174, 7.018, 12.169], [3.802, 5.932, 11.304], [1.926, 8.003, 11.45], [0.559, 6.25, 8.47], [9.084, 4.483, 5.702], [3.414, 2.593, 13.566], [1.488, 8.949, 7.273], [4.506, 3.6, 9.638], [8.576, 0.774, 6.122], [6.12, 1.372, 5.44], [6.996, 5.216, 7.403], [7.029, 0.372, 6.376], [2.863, 7.057, 10.508], [2.605, 8.134, 6.387], [6.599, 0.377, 8.001], [6.583, 7.89, 5.93], [2.094, 2.794, 18.126], [3.301, 9.752, 19.833], [6.77, 6.268, 23.462], [1.851, 1.02, 21.656], [4.649, 4.606, 19.461], [2.962, 9.767, 21.938], [0.528, 9.694, 19.458], [9.628, 4.518, 21.457], [5.801, 2.763, 19.636], [1.909, 6.175, 17.631], [0.884, 4.387, 17.765], [9.908, 4.558, 19.254], [4.328, 2.77, 23.426], [2.001, 9.886, 18.091], [0.376, 1.017, 23.043], [4.381, 1.021, 21.462], [9.577, 2.77, 23.417], [2.965, 2.77, 21.946], [8.212, 6.267, 21.934], [9.575, 6.273, 23.413], [6.772, 9.763, 23.462], [3.257, 2.747, 19.768], [1.519, 2.768, 23.47], [5.627, 1.014, 23.047], [4.379, 4.517, 21.462], [0.964, 1.158, 17.769], [3.556, 0.805, 17.854], [7.098, 4.515, 21.655], [4.54, 7.914, 19.339], [5.626, 8.015, 23.04], [5.422, 7.504, 17.463], [5.626, 4.516, 23.048], [8.214, 2.767, 21.94], [8.553, 6.287, 19.775], [3.209, 6.25, 19.768], [1.849, 4.518, 21.656], [5.789, 6.29, 19.654], [5.84, 9.576, 19.143], [9.626, 8.017, 21.451], [7.098, 1.016, 21.652], [0.506, 6.54, 19.106], [5.146, 7.74, 14.449], [4.802, 1.034, 16.061], [0.374, 4.518, 23.045], [7.426, 9.942, 17.587], [2.962, 6.27, 21.94], [1.518, 6.27, 23.464], [9.63, 1.022, 21.455], [8.47, 9.828, 19.673], [4.376, 8.015, 21.456], [6.771, 2.764, 23.466], [4.815, 0.86, 19.422], [0.146, 8.641, 14.275], [0.495, 2.798, 19.602], [9.916, 1.071, 19.3], [6.105, 1.13, 17.754], [5.842, 2.903, 16.004], [5.976, 5.534, 15.51], [3.358, 4.62, 17.844], [0.373, 8.017, 23.037], [8.563, 1.154, 17.772], [1.845, 8.018, 21.645], [4.328, 9.766, 23.412], [8.212, 9.766, 21.932], [7.199, 2.834, 18.162], [3.349, 2.732, 16.346], [7.096, 8.017, 21.645], [1.52, 9.764, 23.462], [9.694, 8.056, 19.399], [9.578, 9.768, 23.408], [4.327, 6.27, 23.418], [8.516, 4.407, 17.798], [1.229, 10.529, 14.869], [3.443, 6.255, 16.015], [8.544, 8.072, 17.666], [9.975, 3.364, 9.394], [5.81, 4.469, 17.777], [6.727, 6.5, 13.989], [4.144, 3.966, 14.168], [0.42, 6.653, 16.355], [8.224, 7.167, 14.923], [3.197, 9.762, 15.744], [9.824, 8.071, 15.757], [7.185, 6.219, 17.862], [4.456, 4.418, 16.124], [7.064, 1.026, 14.736], [5.685, 9.668, 16.328], [0.532, 9.291, 16.757], [8.228, 2.535, 12.484], [4.329, 8.167, 16.015], [2.956, 8.066, 17.822], [8.439, 9.699, 15.775], [6.491, 2.952, 13.92], [10.51, 2.425, 12.856], [7.371, 4.901, 13.466], [8.486, 2.772, 19.791]]}, "run_times": ["melt and quench of 2 cells with the learned potential PET-MAD, 64 runs (168 atoms): 2,266 to 6,217 s each on 4 vCPUs (AMD EPYC, Intel Xeon).", "r²SCAN relaxation, 128 runs (168 atoms): 132 to 744 s each on 16 vCPUs (AMD EPYC, Intel Xeon).", "HSE06 single point, 4 runs (168 atoms): 416 to 631 s each on 16 vCPUs (AMD EPYC)."]}